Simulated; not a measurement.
{"formula": "ZrCl2", "space_group": "P-1", "property": "effective masses", "method": {"name": "r²SCAN+rVV10 without spin–orbit coupling or phonons, as the bare bands' conductivity masses, averaged over each edge's carriers at 300 K", "program": "The DFT code and BoltzTraP2 26.3.1"}, "notes": ["A carrier's mass is the harmonic mean over directions.", "The distance to the next band is the least at one k-point, among the states within 0.1 eV of the edge.", "The moments are held in their order, which a real crystal may have lost at 300 K. Another order, even of nearly the same energy, can halve or double a heavy mass.", "Coordinates of k are in the reciprocal axes of the conventional cell.", "The remaining notes are on the crystal's structure and ground state.", "The crystal lies 77 meV per atom above another structure of this formula, a measured one (COD 1530902) in space group R3m.", "r²SCAN+rVV10 can choose the wrong magnetic order, or give one to a crystal that really has none."], "caution": "Some of these results are doubtful; see the notes after them.", "values": {"electron_mass_mₑ": 3.4, "electron_masses_by_direction_mₑ": {"at 5° from b": 1.3, "at 23° from the normal to the ab plane": 9.7, "at 4° from the normal to the bc plane": 32}, "electron_density_of_states_mass_mₑ": 6.5, "effective_density_of_conduction_states_at_300_K_per_cm3": 4.1e+20, "conduction_bottom_at": "zone-boundary point k = (0.5, −0.5, 0)", "distance_to_the_next_conduction_band_of_its_spin_eV": 0.35, "hole_mass_mₑ": 3.5, "hole_masses_by_direction_mₑ": {"at 14° from [01−1]": 2.2, "at 13° from [011]": 2.6, "normal to the bc plane": 40}, "hole_density_of_states_mass_mₑ": 5.0, "effective_density_of_valence_states_at_300_K_per_cm3": 2.8e+20, "valence_top_at": "zone-boundary point k = (0, 0, 0.5)", "distance_to_the_next_valence_band_of_its_spin_eV": 0.02}, "structure": {"cell": {"a": 7.891, "b": 8.072, "c": 8.145, "alpha": 107.72, "beta": 107.89, "gamma": 107.04}, "sites": [["Zr", "2i", 0.0358, 0.1108, 0.3145], ["Zr", "2i", 0.1091, 0.3173, 0.0375], ["Zr", "2i", 0.2796, 0.0323, 0.0955], ["Cl", "2i", 0.0794, 0.2283, 0.6873], ["Cl", "2i", 0.15, 0.4617, 0.3783], ["Cl", "2i", 0.2361, 0.6938, 0.0826], ["Cl", "2i", 0.3172, 0.9246, 0.7797], ["Cl", "2i", 0.3803, 0.1497, 0.4525], ["Cl", "2i", 0.4604, 0.3764, 0.1519]], "relaxed_in": "r²SCAN+rVV10", "starting_structure": "a calculated one from the Materials Project"}, "ground_state": {"method": "r²SCAN+rVV10", "program": "dft", "energy_above_hull_meV_per_atom": 77, "magnetic_order": "antiferromagnetic", "kind_of_order_is_decided_in_this_method": false}, "notes_on_the_results": {"notes": ["The gap of these bands, 0.56 eV, is well under HSE06's, 0.97, so their edges may be other states than the real ones, or have other shapes.", "The remaining notes are on the crystal's structure and ground state.", "The crystal's relaxation began in space group R-3 with 18 atoms in the primitive cell, and didn't keep that symmetry.", "Against the structure on which the magnetic orders were first compared, the lowest one's relaxation strains the crystal by up to 1.9% and shifts atoms by up to 0.19 Å.", "Where a spin is spread over several atoms, as here, the gap in r²SCAN+rVV10 was typically about half of HSE06's in our tests."], "on_the_method": {"known_error": "We have no test on magnets or on bands as narrow as its electrons' and holes', whose masses depend strongly on the functional, and whose real carriers often hop as small polarons."}}, "run_times": {"this_property": ["r²SCAN+rVV10 single point with band energies, 6 runs (18 atoms, 96 k-points, spin-polarised): from 45 s (bands at 1 k-point) to 2.4 min (bands at 320 k-points) on 16 vCPUs (AMD EPYC), summing to 10 min.", "BoltzTraP2, band interpolation and Boltzmann transport (18 atoms, 14 bands, 599 irreducible k-points): 13 s on 4 vCPUs (AMD EPYC).", "Together these used 2.7 vCPU-hours."]}}